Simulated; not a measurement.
{"formula": "LaBiO3", "space_group": "P2_1/c", "property": "relaxed structure and formation energy", "method": {"name": "r²SCAN", "program": "dft", "known_error": "On oxides and halides in our tests, it missed measured formation enthalpies by 0.07 eV per atom and volumes by 1% on average. Its competing phases and elements may have used any of our builds. Put on one zero, their energies agreed within 0.13 meV per atom in nine of ten, but about one magnetic run in fifty ended in another state."}, "notes": ["The values with spin–orbit coupling rest on a further run, with no atom moved. All the others leave it out. In our tests on four compounds of Pb, formation energies lay 0.12 eV per atom below measured enthalpies on average without the coupling, and 0.03 below with it.", "The hull is built from a list of measured and predicted phases of these elements, in the same method. Most of those were relaxed by a learned potential and then loosely by DFT, which in a few left the potential's cell as it was.", "Without spin–orbit coupling, which lowers free atoms of Tl, Pb, Bi and Po, the cohesive energy is too high.", "A label such as O1 counts that element's sites, in the structure's order.", "The formation energy is relative to double hcp La, rhombohedral Bi and O₂ molecules.", "With spin–orbit coupling a gap in r²SCAN is usually too narrow, so it needn't be nearer the real one than the gap without."], "structure": {"cell": {"a": 7.193, "b": 6.224, "c": 7.78, "beta": 100.84}, "sites": [["La", "4e", 0.144, 0.1989, 0.1582], ["Bi", "4e", 0.4033, 0.7362, 0.0553], ["O", "4e", 0.0346, 0.6489, 0.6513], ["O", "4e", 0.3197, 0.1213, 0.4552], ["O", "4e", 0.5188, 0.0578, 0.187]], "relaxed_in": "r²SCAN", "before_relaxation": {"source": "a calculated one from the Alexandria database", "space_group": "P2_1/c", "cell": {"a": 7.019, "b": 6.502, "c": 7.794, "beta": 97.01}, "sites": [["La", "4e", 0.1411, 0.1843, 0.163], ["Bi", "4e", 0.4056, 0.7265, 0.0654], ["O", "4e", 0.0431, 0.6545, 0.6406], ["O", "4e", 0.302, 0.1039, 0.4655], ["O", "4e", 0.4991, 0.0735, 0.1769]]}}, "values": {"formation_energy_eV_per_atom": -2.407, "energy_above_hull_meV_per_atom": 130, "cohesive_energy_eV_per_atom": 5.35, "band_gap_eV": 2.35, "gap_is_direct": true, "least_direct_gap_eV": 2.35, "density_g_per_cm3": 7.69, "volume_Å3_per_atom": 17.11, "magnetic_order": "none", "formation_energy_with_spin_orbit_eV_per_atom": -2.32, "band_gap_with_spin_orbit_eV": 2.07, "least_direct_gap_with_spin_orbit_eV": 2.07, "dimensions_of_bonding": 3, "is_polar": false, "nearest_neighbours_Å": {"Bi–O": 2.13, "La–O": 2.3}, "neighbours": {"La": "6 O at 2.30 to 2.80 Å [1 more O at 3.35 Å]", "Bi": "6 O (5 at 2.13 to 2.43 and 1 at 2.97 Å)", "O1": "3 La (1 at 2.30, 1 at 2.34 and 1 at 2.53 Å) and 1 Bi at 2.97 Å", "O2": "2 Bi at 2.13 and 2.40 Å and 2 La at 2.46 and 2.47 Å", "O3": "3 Bi (1 at 2.27, 1 at 2.33 and 1 at 2.43 Å) and 1 La at 2.80 Å"}, "shortest_distances_of_other_pairs_Å": {"Bi–Bi": 3.43, "La–Bi": 3.59, "La–La": 3.82}, "lowest_mixture_of_other_formulas": [{"formula": "La3Bi5O12", "space_group": "I-43m", "share_of_atoms": 0.8, "formation_energy_eV_per_atom": -2.251, "structure_is_by_analogy": true}, {"formula": "La2O3", "space_group": "P-3m1", "share_of_atoms": 0.2, "formation_energy_eV_per_atom": -3.683, "structure_is_from": "the Materials Project"}], "energy_above_that_mixture_meV_per_atom": 130}, "notes_on_the_results": {"notes": ["DFT reaches this structure both by itself and after a learned potential has taken the relaxation's first steps. No distortion of lower symmetry was looked for, except any that an order of spins or orbitals brings, so the crystal may be unstable against one.", "Through its 6 O, La shares edges with 3 La and 3 Bi, and corners with 2 La (La–O–La 126°) and 4 Bi. Through its 6 O, Bi shares edges with 3 La and 2 Bi, and corners with 4 La and 4 Bi (Bi–O–Bi 112 to 145°).", "Another structure of this formula, one built by analogy with a form of LaAsO₃, in space group P2_1/m, lies 52 meV per atom below the crystal. That structure has a formation energy of −2.459 eV per atom and 17.2 Å³ per atom, and is listed with 10 atoms in its primitive cell. On its own mesh of k-points, that structure's gap is 3.3 eV in r²SCAN.", "No moments survive from a start with parallel spins.", "The band gap is direct, at Γ.", "Without spin–orbit coupling, a wide gap in r²SCAN of an oxide of Bi is typically within about 10% of the measured edge of absorption."]}, "run_times": {"relaxation_and_ground_state": ["The learned potential PET-MAD, first guess at the structure, which DFT may not use (20 atoms): 19 s on 4 vCPUs (AMD EPYC).", "r²SCAN single point, 3 runs (20 atoms): from 12 s (16 k-points) to 21 s (36 k-points, spin-polarised) on 4 vCPUs (AMD EPYC), summing to 52 s.", "r²SCAN single point (20 atoms, 120 k-points): 14 s on 16 vCPUs (AMD EPYC).", "r²SCAN relaxation, 2 runs (20 atoms): 13 s (3×3×3 k-mesh, 8 steps) and 16 s (36 k-points, 9 steps) on 16 vCPUs (AMD EPYC).", "r²SCAN single point with band energies (20 atoms, 36 k-points, bands at 91 k-points): 13 s on 16 vCPUs (AMD EPYC).", "r²SCAN single point with band energies (20 atoms, 36 k-points, bands at 5 k-points): 19 s on 4 vCPUs (AMD EPYC).", "r²SCAN+SOC single point with band energies, 2 runs (20 atoms, 16 k-points): 10 s (with a search for the band edges over many further k-points) and 22 s (bands at 13 k-points) on 16 vCPUs (AMD EPYC).", "Together these used 29 vCPU-minutes."]}}